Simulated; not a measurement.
{"formula": "TlPbI2Br", "space_group": "Cmcm", "property": "refractive index and optical absorption", "method": {"name": "r²SCAN+rVV10 by independent particles, moved to HSE06's gap, without excitons, local fields, phonons or spin–orbit coupling", "program": "dft", "known_error": "In our tests on 54 crystals with direct gaps over 1.2 eV, it missed the refractive index measured below the gap by 3% on average, while Abbe numbers were about a quarter too high, and absorption near the edge was often only half the measured."}, "notes": ["If p, d or f levels of Tl, Pb and I form a band edge, spin–orbit coupling mixes them, which can shrink the spread between polarisations.", "The onsets share the error of HSE06's gap. In our tests on 56 compounds of Tl, Pb or Bi, HSE06 without spin–orbit coupling missed the measured gap by 0.5 eV on average, and was usually too wide.", "If this is a halide perovskite, its gap with the coupling is far too narrow: in our tests by 0.5 eV with germanium, and in static cubic cells by 1.1 to 2.1 with tin and 1.5 with lead.", "Coordinates of k are in the reciprocal axes of the conventional cell.", "The remaining notes are on the crystal's structure and ground state.", "Without spin–orbit coupling, the gap in r²SCAN+rVV10 of a halide of Tl or Pb is typically about 10% too narrow.", "With spin–orbit coupling a gap in r²SCAN+rVV10 is usually too narrow, so it needn't be nearer the real one than the gap without."], "caution": "Some of these results are doubtful; see the notes after them.", "structure": {"cell": {"a": 4.602, "b": 14.974, "c": 11.135}, "sites": [["Tl", "4c", 0, 0.2665, 0.25], ["Pb", "4a", 0, 0, 0], ["I", "8f", 0, 0.356, 0.5591], ["Br", "4c", 0, 0.923, 0.25]], "relaxed_in": "r²SCAN+rVV10", "starting_structure": "a calculated one from the Alexandria database"}, "values": {"refractive_index_at_long_wavelengths": 2.42, "electronic_permittivity": 5.86, "refractive_index_at_589_nm": 2.61, "refractive_index_at_589_nm_by_polarisation": {"along a": 2.71, "along b": 2.63, "along c": 2.48}, "birefringence_at_long_wavelengths": 0.16, "birefringence_at_589_nm": 0.222, "abbe_number": 9.7, "onset_of_direct_absorption_at_1_per_μm_eV": 3.2, "onset_above_band_gap_eV": 0.19, "onset_of_direct_absorption_at_10_per_μm_eV": 3.61, "direct_absorption_at_589_nm_per_μm": 0, "efficiency_of_an_ideal_solar_cell_0.5_μm_thick_by_direct_absorption_percent": 3.1}, "ground_state": {"method": "r²SCAN+rVV10", "program": "dft", "energy_above_hull_meV_per_atom": 3, "magnetic_order": "none"}, "notes_on_the_results": {"notes": ["Every transition is moved up by 0.37 eV, which makes the least direct gap 3.03 eV, as in HSE06. The band gap in HSE06 is 3.01 eV, and without phonons nothing is absorbed between the two.", "The transition across r²SCAN+rVV10's least direct gap, at the zone-boundary point k = (0, 1, 0), is allowed: its Kane energy 2|p|²/m is 1.41 eV, as a mean over polarisations (0.00 along a, 4.2 along b and 0.00 along c).", "Some polarisation reaches 1 per μm at 3.05 eV, and at 3.37 eV all of them do, a spread of 0.32 eV. By axis, it is first reached at 3.37 eV along a, 3.05 eV along b and 3.32 eV along c.", "Up to 10 eV, the mean ε₂, smoothed by 0.1 eV, has a peak of 13 at 4.8 eV.", "Sunlight (AM1.5G) offers 1.8 mA/cm² above the band gap of 3.01 eV, of which a film 500 nm thick on a mirror, with no reflection at its front, absorbs 1.3. With only the radiative loss of a perfect absorber with that gap, a film's efficiency would be 3.1%.", "Spin–orbit coupling, which is left out, narrows the least direct gap by 0.91 eV, and may move the onsets by as much. The Abbe number would be lower, with the edge so near to blue light. A solar cell's efficiency could be far from this one."]}, "run_times": {"this_property": ["HSE06 single point with band energies (10 atoms, 24 k-points, bands at 6 k-points): 63 s on 16 vCPUs (Intel Xeon).", "r²SCAN+rVV10 single point with independent-particle optics (10 atoms, 48 k-points, 133 bands, k·p interpolation between the k-points): 95 s on 4 vCPUs (Intel Xeon).", "r²SCAN+rVV10 single point with independent-particle optics (10 atoms, 48 k-points, 1 k-point for the optics, 26 empty bands): 35 s on 4 vCPUs (Intel Xeon).", "Together these used 25 vCPU-minutes."]}}